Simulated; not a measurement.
{"formula": "C7H5BrClNO2", "space_group": "P1", "property": "relaxed structure and formation energy", "method": {"name": "r²SCAN+rVV10", "program": "dft", "known_error": "On molecular and organic crystals with hydrogen in our tests, none with a Hubbard U, it put 14 formation energies 0.1 eV per atom below their measured enthalpies, and made volumes 5% too small, on average. Its competing phases and elements may have used any of our builds. Put on one zero, their energies agreed within 0.13 meV per atom in nine of ten, but about one magnetic run in fifty ended in another state."}, "notes": ["The hull is built from a list of measured and predicted phases of these elements, in the same method. Most of those were relaxed by a learned potential and then loosely by DFT, which in a few left the potential's cell as it was.", "The formation energy leaves out zero-point energy, which matters with so much hydrogen.", "The cohesive energy is relative to free atoms, and not to free molecules.", "An organic compound can lie far above the hull and still keep, since its bonds change only over high barriers.", "The groups are judged by their atoms' distances, and leave out bonds to metals.", "A label such as C1 counts that element's sites, in the structure's order.", "The formation energy is relative to graphite, H₂ molecules, O₂ molecules, N₂ molecules, solid Br₂ and Cl₂ molecules.", "Our list of phases has no other structure of this formula, so none was compared.", "In a crystal of molecules, the gap in r²SCAN+rVV10 was typically 35 to 45% narrower than by G₀W₀ in our tests."], "values": {"formation_energy_eV_per_atom": -0.219, "energy_above_hull_meV_per_atom": 318, "cohesive_energy_eV_per_atom": 4.86, "band_gap_eV": 3.56, "gap_is_direct": true, "least_direct_gap_eV": 3.56, "density_g_per_cm3": 2.03, "volume_Å3_per_atom": 12.05, "magnetic_order": "none", "covalent_groups_of_non_metals_per_formula_unit": {"C7H5BrClNO2": 1}, "dimensions_of_bonding": 0, "is_polar": true, "nearest_neighbours_Å": {"C–H": 1.08, "C–O": 1.21, "C–N": 1.32, "C–C": 1.38, "C–Cl": 1.73, "C–Br": 1.89}, "neighbours": {"C1 and C5": "2 O at 1.21 to 1.33 Å (125° apart) and 1 C at 1.49 Å", "C2 and C6": "3 H at 1.09 Å and 1 O at 1.45 Å", "C3 and C13": "3 C at 1.39 to 1.49 Å", "C4 and C12": "1 N at 1.32 Å, 1 C at 1.40 Å (N–C–C 124°) and 1 Cl at 1.73 Å", "C7 and C11": "1 H at 1.08 to 1.09 Å, 1 N at 1.33 to 1.34 Å and 1 C at 1.39 Å (N–C–C 121°)", "C8 and C9": "2 C at 1.38 to 1.39 Å (119 to 120° apart) and 1 Br at 1.89 Å", "C10 and C14": "1 H at 1.08 Å and 2 C at 1.38 to 1.39 Å (C–C–C 119°)", "H1, H2, H3, H4, H5, H6, H7, H8, H9 and H10": "1 C at 1.08 to 1.09 Å", "O1 and O3": "1 C at 1.21 Å", "O2 and O4": "2 C at 1.33 to 1.45 Å (115° apart)", "N1 and N2": "2 C at 1.32 to 1.34 Å (119° apart)", "Br1 and Br2": "1 C at 1.89 Å", "Cl1 and Cl2": "1 C at 1.73 Å"}, "lowest_mixture_of_other_formulas": [{"formula": "C", "share_of_atoms": 0.363}, {"formula": "NH4Cl", "space_group": "P-43m", "share_of_atoms": 0.235, "formation_energy_eV_per_atom": -0.706, "structure_is_from": "the Materials Project"}, {"formula": "NH4Br3", "space_group": "Pnma", "share_of_atoms": 0.157, "formation_energy_eV_per_atom": -0.467, "structure_is_by_analogy": true}, {"formula": "CO2", "space_group": "Pa-3", "share_of_atoms": 0.147, "formation_energy_eV_per_atom": -1.384, "structure_is_from": "the Materials Project"}, {"formula": "(H3O)Cl", "space_group": "R3m", "share_of_atoms": 0.098, "formation_energy_eV_per_atom": -0.969, "structure_is_from": "the Materials Project"}], "energy_above_that_mixture_meV_per_atom": 318}, "measured": ["Measured at 298 K: a = 3.978 Å, b = 8.153 Å, c = 14.040 Å, α = 96.89°, β = 96.20° and γ = 100.70° (Ma and Liu, Acta Crystallographica E, 2008; COD 2218376). The relaxed volume is 6.9% smaller. In the measured cell, the relaxed fractional coordinates put every atom but H within 0.11 Å of its measured place, and every H within 0.24 Å. A measured place of H is often rough, above all where it was found with X-rays, which hardly see H and put it too near the atom that it is bonded to. One C atom's nearest C in the measured crystal lies at 1.37 Å, and in the relaxed one those two lie 1.40 Å apart. Either the calculation or the measurement may be at fault, since published coordinates are often much less sure than the cell.", "Measured: volume 12.95 Å³/atom (298 K, diffraction)."], "structure": {"cell": {"a": 3.78, "b": 8.001, "c": 13.94, "alpha": 97.32, "beta": 95.95, "gamma": 99.02}, "sites": [["C", "1a", 0, 0, 0], ["C", "1a", 0.0042, 0.1802, 0.8799], ["C", "1a", 0.092, 0.4577, 0.5247], ["C", "1a", 0.1072, 0.3253, 0.5809], ["C", "1a", 0.2703, 0.6397, 0.5532], ["C", "1a", 0.4049, 0.8788, 0.6752], ["C", "1a", 0.5588, 0.5305, 0.0861], ["C", "1a", 0.6043, 0.6822, 0.1503], ["C", "1a", 0.7296, 0.2468, 0.4013], ["C", "1a", 0.7547, 0.8337, 0.1213], ["C", "1a", 0.7507, 0.1258, 0.4639], ["C", "1a", 0.8045, 0.6719, 0.9693], ["C", "1a", 0.8503, 0.8318, 0.0275], ["C", "1a", 0.9038, 0.4135, 0.4314], ["H", "1a", 0.2975, 0.2012, 0.8867], ["H", "1a", 0.2782, 0.9623, 0.6316], ["H", "1a", 0.3656, 0.9046, 0.7514], ["H", "1a", 0.4383, 0.4088, 0.105], ["H", "1a", 0.6147, -0.0059, 0.444], ["H", "1a", 0.6907, 0.8929, 0.6671], ["H", "1a", 0.7939, 0.954, 0.1695], ["H", "1a", 0.8922, 0.5106, 0.3843], ["H", "1a", 0.8893, 0.1687, 0.8042], ["H", "1a", 0.9165, 0.2844, 0.9245], ["O", "1a", 0.2093, 0.1091, 0.0557], ["O", "1a", 0.2338, 0.7026, 0.6438], ["O", "1a", 0.4232, 0.7209, 0.4971], ["O", "1a", 0.8701, 0.0185, 0.9105], ["N", "1a", 0.6649, 0.5273, 0.9975], ["N", "1a", 0.9437, 0.1661, 0.552], ["Br", "1a", 0.4712, 0.6845, 0.2772], ["Br", "1a", 0.4752, 0.1859, 0.2746], ["Cl", "1a", 0.3681, 0.3631, 0.6937], ["Cl", "1a", 0.9515, 0.6515, 0.8554]], "relaxed_in": "r²SCAN+rVV10", "before_relaxation": {"source": "a measured one from the Crystallography Open Database", "space_group": "P1", "cell": {"a": 3.978, "b": 8.153, "c": 14.04, "alpha": 96.89, "beta": 96.2, "gamma": 100.7}, "sites": [["C", "1a", 0, 0, 0], ["C", "1a", 0.005, 0.1785, 0.8788], ["C", "1a", 0.093, 0.4596, 0.5242], ["C", "1a", 0.115, 0.3332, 0.579], ["C", "1a", 0.264, 0.6411, 0.5507], ["C", "1a", 0.409, 0.8757, 0.6751], ["C", "1a", 0.584, 0.5353, 0.0847], ["C", "1a", 0.61, 0.6822, 0.146], ["C", "1a", 0.736, 0.2465, 0.405], ["C", "1a", 0.747, 0.8344, 0.1167], ["C", "1a", 0.767, 0.1319, 0.4662], ["C", "1a", 0.823, 0.6787, 0.9722], ["C", "1a", 0.855, 0.8362, 0.0283], ["C", "1a", 0.903, 0.4119, 0.4316], ["H", "1a", 0.2497, 0.1943, 0.8784], ["H", "1a", 0.3255, 0.9512, 0.6352], ["H", "1a", 0.3648, 0.9038, 0.7403], ["H", "1a", 0.4858, 0.4338, 0.1037], ["H", "1a", 0.6487, 0.0211, 0.4473], ["H", "1a", 0.6534, 0.886, 0.6743], ["H", "1a", 0.7654, 0.9351, 0.1576], ["H", "1a", 0.8906, 0.4905, 0.3892], ["H", "1a", 0.8929, 0.175, 0.8142], ["H", "1a", 0.953, 0.2703, 0.9204], ["O", "1a", 0.203, 0.1078, 0.056], ["O", "1a", 0.236, 0.7048, 0.6382], ["O", "1a", 0.415, 0.7192, 0.4942], ["O", "1a", 0.882, 0.0223, 0.9138], ["N", "1a", 0.699, 0.5334, 0.9974], ["N", "1a", 0.963, 0.1724, 0.5532], ["Br", "1a", 0.4698, 0.68, 0.2713], ["Br", "1a", 0.4733, 0.1817, 0.2801], ["Cl", "1a", 0.3778, 0.3738, 0.6897], ["Cl", "1a", 0.9739, 0.6619, 0.8604]]}}, "notes_on_the_results": {"notes": ["DFT reaches this structure both by itself and after a learned potential has taken the relaxation's first steps. No distortion of lower symmetry was looked for, except any that an order of spins or orbitals brings, so the crystal may be unstable against one.", "Its volume ends 7% smaller than in the measured structure from which it began. The calculation leaves out thermal and zero-point expansion.", "The strongest bonds, judged by their lengths, form separate C₇H₅O₂NBrCl groups, and the shortest contact between those is H–H at 2.32 Å. Between atoms other than H it is O–Br at 3.06 Å.", "No moments survive from a start with parallel spins.", "The band gap is direct, at the zone-boundary point k = (0.5, 0, −0.5). Here k is in the reciprocal axes of the conventional cell."]}, "run_times": {"relaxation_and_ground_state": ["The learned potential PET-MAD, first guess at the structure, which DFT may not use (34 atoms): 21 s on 4 vCPUs (Intel Xeon).", "r²SCAN+rVV10 single point, 2 runs (34 atoms, 24 k-points, spin-polarised): 15 s each on 16 vCPUs (AMD EPYC).", "r²SCAN+rVV10 relaxation, 4 runs (34 atoms): from 10 s (24 k-points, 2 steps) to 35 s (24 k-points, 13 steps) on 16 vCPUs (AMD EPYC), summing to 86 s.", "r²SCAN+rVV10 single point with band energies, 2 runs (34 atoms, 24 k-points): 9 s (bands at 7 k-points) and 21 s (bands at 95 k-points) on 16 vCPUs (AMD EPYC).", "Together these used 40 vCPU-minutes."]}}